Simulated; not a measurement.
{"step": "Ru(CH2CHCH2)2* → Ru(CH2CHCH2)(CH2CHCH)* + H*", "face": "Ru(0001)", "about": "Part of a network of reactions for the thermal atomic layer deposition of Ru on itself. The slab was cut from the crystal at rev-vdW-DF2's lattice (a = 2.711, c = 4.276 Å), and is 6.4 Å thick, with its lowest 50% of atoms held. In rev-vdW-DF2's tests of this slab with Cl, CO and an adatom, a finer k-mesh than the energies' moved an energy of adsorption by up to 0.01 eV (0.5%), a wider cell (where the site was the same) by 0.01 eV (0.6%), and more held layers by 0.07 eV (3.3%), where the percentages are of those energies' mean size.", "method": "Plane-wave PAW DFT in our DFT code. rev-vdW-DF2 made the structures and vibrations, from starts that learned potentials proposed, and r²SCAN+rVV10, optB88-vdW and RPBE are single points on those structures. optB88-vdW is close kin to rev-vdW-DF2, so their agreement shows little, and RPBE has no dispersion, so it binds large fragments too weakly. A star marks what is adsorbed. Each fragment is alone in its cell on a clean face, where a film that grows is crowded and rough. Energies are electronic, with no zero-point energy unless they say so. The slab is Ru64, with its lowest 32 atoms held, in a cell of 1.02 nm² by 25 Å, with a dipole correction. Its k-mesh is 2×2 shifted for structures and 3×3 shifted for energies, which are extrapolated from a Gaussian smearing of 0.2 eV. Each energy had a search for lower electronic states. rev-vdW-DF2's also tested for a magnet, and the other methods have spin only where it found one. Wavenumbers are with the slab held still, so by the reduced mass the stretch of a bond to one of its atoms is too low, by up to about half where that atom is much the lighter. Reactants and products are each at their lowest found, and apart, from runs that aren't among those timed here. Atoms count as bonded within 1.22 times the sum of their covalent radii plus 0.1 Å, and hollows of different stacking aren't told apart.", "search": "The learned potential PET-MAD began 18 scans and 40 guesses with the bonds half made, and refined the lowest, which it also tried at 24 other places. Another learned potential climbed from 32 copies of the lowest tops. A second search began from a low pose of Ru(CH2CHCH2)2* that DFT had relaxed. DFT tried 7 of the lowest paths, and a lower one may exist. Moves between sites and conformers are taken to be faster than the step. One calculator jumped between all these structures, which is the likely cause of any warning on its trajectory's energy.", "known_errors": ["Against 15 barriers of small molecules on Ru, Rh, Ir and NiAl, derived from measurements (three are those of functionals that match molecular beams, one of them RPBE), the mean absolute error was 0.41 eV (46% of the mean size) in rev-vdW-DF2, 0.50 (55%) in r²SCAN+rVV10, 0.35 (39%) in optB88-vdW and 0.16 (18%) in RPBE. On average rev-vdW-DF2 put the 7 from the gas 0.56 eV (77%) too low, the 5 splittings on the surface 0.29 eV (31%) too low and the 3 recombinations 0.28 eV (22%) too high. In rev-vdW-DF2, 29 differences between them of over 0.2 eV (0.87 on average) were 58% off, and 86% had the right sign. So rev-vdW-DF2 missed our pass mark (0.2 eV and 25%, with differences under 50% off and 85% right in sign). RPBE met it. Trends between faces are barely tested. No measured case had a halogen, a precursor or a large ligand, or was on Mo or a silicide.", "In all 26 whole reactions that were checked against tabulated enthalpies (of metal halides, carbonyls and RuO₄), all four methods put the way from the gaseous precursor to the film too far uphill, by a mean 1.6 to 1.9 eV a molecule (47% to 57% of the mean size). Their spread doesn't show this error, and how it's shared among the steps is unknown.", "A random 162 steps were searched again on PET-MAD alone, about three times as hard and from another seed. In rev-vdW-DF2 its top was over 0.1 eV lower (about 14% of a typical barrier) in 24, and that much higher in 11. Only 10 of the lower ones were converged saddles that lead to the products, and those were at most 0.5 eV lower.", "As a test of the program alone, VASP made r²SCAN+rVV10 single points on the same structures for 1099 steps of smaller fragments without spin. Its barriers differed from our DFT code's by a mean 0.004 eV (0.6% of their mean size), and by at most 0.03."], "outcome": "The top is a saddle that was converged on DFT's forces, with a negative curvature along its mode. DFT relaxations from its two sides gave the structures before and after it. Those could stop at 0.05 eV/Å, so either may be a shelf and no true minimum.", "top_above_the_reactants_eV": {"rev-vdW-DF2": 0.22, "r²SCAN+rVV10": 0.23, "optB88-vdW": 0.3, "RPBE": 0.32, "range": "0.10 eV, 37% of their mean size (0.08 eV without RPBE)"}, "reaction_energy_eV": {"rev-vdW-DF2": -0.57, "r²SCAN+rVV10": -0.58, "optB88-vdW": -0.54, "RPBE": -0.53, "range": "0.05 eV, 9% of their mean size (0.04 eV without RPBE)", "signs": "agree"}, "rates": {"about": "By transition-state theory, at kT/h over the highest in free energy of the top and the two sides, with no tunnelling, diffusion or count of equivalent paths. Where two fragments meet, a constant is per site, and is to be multiplied by both coverages. The adsorbate's atoms vibrate harmonically on a rigid slab, with imaginary modes and those under 50 cm⁻¹ raised to that, which understates the entropy of what is loosely bound.", "°C": [200, 300, 400], "forward": {"rev-vdW-DF2_zero_point_change_to_the_top_eV": -0.14, "rev-vdW-DF2_prefactor_over_the_top_at_300_°C_per_s": "3.3e+12", "log10_rate_constant_per_s": {"rev-vdW-DF2": [11.6, 11.8, 12.0], "r²SCAN+rVV10": [11.6, 11.8, 11.9], "optB88-vdW": [10.8, 11.1, 11.4], "RPBE": [10.6, 11.0, 11.3], "range": [1.0, 0.8, 0.7], "range_without_RPBE": [0.8, 0.7, 0.6]}}, "backward": {"rev-vdW-DF2_zero_point_change_to_the_top_eV": -0.03, "rev-vdW-DF2_prefactor_over_the_top_at_300_°C_per_s": "5.1e+12", "log10_rate_constant_per_s": {"rev-vdW-DF2": [4.6, 6.0, 7.0], "r²SCAN+rVV10": [4.3, 5.8, 6.9], "optB88-vdW": [4.0, 5.5, 6.6], "RPBE": [3.9, 5.5, 6.6], "range": [0.7, 0.5, 0.4], "range_without_RPBE": [0.6, 0.5, 0.4]}}}, "in_rev-vdW-DF2": {"apart": {"Ru(CH2CHCH2)2*": "Ru to 4 Ru; C to 3 Ru; C to 1 Ru (×4)", "Ru(CH2CHCH2)(CH2CHCH)*": "Ru to 4 Ru; C to 3 Ru; H to 1 Ru; C to 1 Ru (×4)", "H*": "H to 3 Ru"}, "along_the_path": {"before": {"eV_against_the_top_on_the_structures_mesh": -0.22, "parting_C2–H3_Å": 1.16, "bonded": "Ru to 4 Ru; C to 3 Ru; H to 1 Ru; C to 1 Ru (×4)"}, "top": {"eV_against_the_top_on_the_structures_mesh": 0.0, "parting_C2–H3_Å": 1.55, "bonded": "Ru to 4 Ru; C to 3 Ru; H to 1 Ru (×2); C to 1 Ru (×4)"}, "after": {"eV_against_the_top_on_the_structures_mesh": -0.6, "parting_C2–H3_Å": 3.0, "bonded": "Ru to 4 Ru; C to 3 Ru; H to 3 Ru; H to 1 Ru; C to 1 Ru (×4)"}}, "at_the_top": {"bonds_to_the_slab_Å": {"Ru1–Ru(s)": [2.37, 2.38, 2.88, 2.94], "C2–Ru(s)": [2.07, 2.15, 2.28], "H3–Ru(s)": [1.68], "H4–Ru(s)": [1.96], "C5–Ru(s)": [2.28], "C10–Ru(s)": [2.27], "C13–Ru(s)": [2.34], "C15–Ru(s)": [2.16]}, "own_bonds_Å": {"C2–H4": 1.17, "C2–C5": 1.44, "Ru1–C7": 2.08, "C5–C7": 1.46, "Ru1–C10": 2.19, "Ru1–H12": 1.92, "C10–H12": 1.16, "C10–C13": 1.46, "C13–C15": 1.45}, "bader_charge_e": -0.69, "bader_charges_e": {"Ru1": 0.29, "C2": -0.34, "C5": -0.08, "C7": -0.17, "C10": -0.25, "C13": -0.13, "C15": -0.14}, "work_function_eV": {"clean": 5.3, "with_it": 4.18}, "d_band_centre_of_the_bonded_atoms_when_clean_eV": -1.46, "largest_move_of_a_slab_atom_Å": 0.19, "wavenumbers_cm-1": "813i 86 105 122 150 178 197 201 246 268 277 342 368 419 422 497 516 538 585 637 655 673 789 856 891 903 918 946 953 973 1075 1085 1141 1148 1168 1219 1253 1338 1359 1383 1401 1811 2297 2313 2786 2897 2964 2997 3005 3013 3041", "structure_Å": "Ru1 0.00 0.00 1.86; C2 1.31 3.23 1.53; H3 1.41 4.76 1.75; H4 2.32 2.76 1.88; C5 0.21 2.76 2.34; H6 -0.60 3.47 2.52; C7 0.28 1.58 3.19; H8 -0.47 1.56 3.99; H9 1.29 1.33 3.56; C10 -0.04 -2.12 2.36; H11 0.89 -2.57 2.73; H12 -0.41 -1.35 3.16; C13 -1.11 -3.07 2.05; H14 -2.14 -2.66 2.17; C15 -0.99 -4.52 2.16; H16 -0.02 -4.88 2.52; H17 -1.83 -5.02 2.66; Ru(s) -0.01 2.29 0.12; Ru(s) 1.53 -0.10 0.04; Ru(s) -0.01 -2.36 0.11; Ru(s) -1.50 -0.04 0.02; Ru(s) 2.73 2.30 0.01; Ru(s) 1.34 4.70 0.08; Ru(s) -1.29 -4.73 0.03"}}, "run_times": ["a search for a fragment's poses with the learned potential PET-MAD (81 atoms): 751 s on 16 vCPUs (AMD EPYC).", "a search for a step's saddles with the learned potential PET-MAD, 2 runs (81 atoms): 1,142 to 1,188 s each on 16 vCPUs (AMD EPYC, Intel Xeon).", "rev-vdW-DF2 search for a saddle and its ends in our DFT code, with the learned potential PET-MAD choosing the steps, 3 runs (81 atoms): 533 to 1,965 s each on 16 vCPUs (AMD EPYC, Intel Xeon).", "rev-vdW-DF2 relaxation of a slab in our DFT code (64 atoms): 29 s on 16 vCPUs (AMD EPYC).", "rev-vdW-DF2 single point on a slab in our DFT code, with a search for lower electronic states, 3 runs (64 to 81 atoms): 18 to 623 s each on 16 vCPUs (AMD EPYC, Intel Xeon).", "r²SCAN+rVV10 single point on a slab in our DFT code, with a search for lower electronic states, 2 runs (64 to 81 atoms): 115 to 351 s each on 16 vCPUs (AMD EPYC, Intel Xeon).", "optB88-vdW single point on a slab in our DFT code, with a search for lower electronic states, 2 runs (64 to 81 atoms): 35 to 62 s each on 16 vCPUs (AMD EPYC).", "RPBE single point on a slab in our DFT code, with a search for lower electronic states, 2 runs (64 to 81 atoms): 31 to 68 s each on 16 vCPUs (AMD EPYC, Intel Xeon).", "searches for saddles and their ends with a learned potential, and not DFT (81 atoms): 17 s on one shared H100.", "rev-vdW-DF2 force constants of an adsorbate by finite differences in our DFT code, 3 runs (81 atoms): 754 to 1,052 s each on 16 vCPUs (Intel Xeon)."]}